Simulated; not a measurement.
{"formula": "Ba2HfSnO6", "space_group": "Fm-3m", "property": "surface energy and band edges", "of": {"face": "(1 1 0)", "termination": "half a plane of O, with Ba2HfSnO2 at 1.47 Å beneath it as cut"}, "method": {"name": "r²SCAN on a slab, with HSE06 for the band edges that are marked so", "program": "dft", "known_error": "In our tests on ten faces, ionisation energies were on average 0.4 eV off in HSE06 and 0.8 in r²SCAN, and up to 1.1 and 1.7 too low (MgO), and seven faces' affinities 0.3 and 0.4 eV off on average, and up to 0.9 and 1.2; the surface energy is untested."}, "notes": ["The band edges are the crystal's own, and leave out the face's states in the gap.", "The cut leaves half of one plane on each side, and a face that ends in a whole plane can have very different values.", "The cut breaks 24.6 Ba–O (2.94 Å), 4.1 Hf–O (2.08 Å) and 4.1 Sn–O (2.07 Å) bonds per nm², for the two new faces together.", "The slab is bare and stoichiometric. A learned potential (PET-OMat) chose its cut and starting positions, from which r²SCAN relaxed it, with its middle held. A reconstruction may have been missed.", "The values leave out spin–orbit coupling.", "The remaining notes are on the crystal's structure and ground state.", "The gap in r²SCAN is typically 20 to 30% too narrow, by our tests."], "caution": "Some of these results are doubtful; see the notes after them.", "structure": {"cell": {"a": 8.304}, "sites": [["Ba", "8c", 0.25, 0.25, 0.25], ["Hf", "4a", 0, 0, 0], ["Sn", "4b", 0.5, 0.5, 0.5], ["O", "24e", 0.2505, 0, 0]], "relaxed_in": "r²SCAN", "starting_structure": "a calculated one from the Alexandria database", "slab": {"atoms": 60, "thickness_A": 17.6, "surface_cell": {"a": 5.87, "b": 8.3, "gamma": 90.0}}}, "values": {"surface_energy_J_per_m2": 1.51, "ionisation_energy_eV": 6.65, "electron_affinity_eV": 1.81, "ionisation_energy_hse06_eV": 7.37, "electron_affinity_hse06_eV": 1.54, "gap_at_face_eV": 3.01, "filled_surface_states_above_valence_top_eV": 0.41, "empty_surface_states_below_conduction_bottom_eV": 1.43, "tensile_surface_stress_averaged_over_directions_N_per_m": 0.2, "outer_atoms_move_out_from_slab_middle_A": {"O": {"least": -0.39, "greatest": -0.28}}}, "ground_state": {"method": "r²SCAN", "program": "dft", "energy_above_hull_meV_per_atom": 0, "magnetic_order": "none"}, "notes_on_the_results": {"notes": ["The surface stress isn't converged with thickness: a thinner slab gives -0.1 N/m."]}, "run_times": {"this_property": ["The learned potential PET-OMat, first guess at the structure, which DFT may not use (10 atoms): 11 s on 4 vCPUs (AMD EPYC).", "The learned potential PET-OMat, screening and relaxations of candidate slabs, 3 runs (at most 128 atoms): from 46 s (1 face) to 3.9 min (8 faces) on 16 vCPUs (AMD EPYC), summing to 7.0 min.", "r²SCAN single point, 10 runs: from 9 s (10 atoms, 108 k-points) to 1.8 min (10 atoms, 1,560 k-points) on 4 vCPUs (AMD EPYC), summing to 5.7 min.", "r²SCAN single point, 9 runs (cell with vacuum): from 19 s (40 atoms, 12 k-points) to 4.6 min (70 atoms, 60 k-points) on 16 vCPUs (AMD EPYC), summing to 16 min.", "r²SCAN relaxation in a fixed cell, 6 runs (cell with vacuum): from 14 s (30 atoms, 9 k-points, 5 steps) to 1.8 min (140 atoms, 3 k-points, 7 steps) on 16 vCPUs (AMD EPYC), summing to 4.8 min.", "r²SCAN single point with band energies, 3 runs (cell with vacuum): from 38 s (50 atoms, 16 k-points, bands at 17 k-points) to 4.7 min (140 atoms, 8 k-points, bands at 13 k-points) on 16 vCPUs (AMD EPYC), summing to 6.4 min.", "r²SCAN single point with band energies (10 atoms, 4×4×4 k-mesh, bands at 1 k-point): 5 s on 4 vCPUs (AMD EPYC).", "HSE06 single point (10 atoms, 4×4×4 k-mesh): 7 s on 16 vCPUs (AMD EPYC).", "HSE06 single point, 3 runs (cell with vacuum): from 23 s (30 atoms, 9 k-points) to 3.8 min (100 atoms, 3 k-points) on 16 vCPUs (AMD EPYC), summing to 5.3 min.", "Together these used 11 vCPU-hours.", "These runs were for 5 cuts of its faces together."]}}